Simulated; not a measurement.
{"formula": "CaNi2Cu4", "space_group": "I4/mmm", "property": "orbital make-up of the electronic states", "method": {"name": "r²SCAN, with Löwdin's projections of the states", "program": "our DFT code", "known_error": "In our tests on 61 crystals, our DFT code and VASP agreed within 0.05 eV on a centre and 1 point on a share nine times in ten, but another choice of orbitals often changes a share by 10 to 60% of itself, and typically moves a centre by 0.1 eV, or by 0.3 for an early metal's d and 0.7 for a metal's p."}, "notes": ["Our DFT code projects the states on free atoms' orbitals, made orthogonal by Löwdin's method, and our own script averages over energy, so counts and shares are approximate.", "A shell's centre is the mean energy of the middle 80% of its filled states, over all its element's atoms, and its marks are the means around their 10% and 90% points. Its count includes its share of the bonds, so a formally empty shell has one too.", "Energies are from the Fermi level, and states are counted down to −12 eV. A shell may have gaps between its marks, so its centre is a mean and needn't be a level. Weight in a distant band can pull a mark far out, and the centre too.", "Densities of states are of both spins, and are converged to about 5%, except beside narrow peaks and in dips. Those at the Fermi level are averaged over about 0.1 eV, so beside a steep edge they take in its tail.", "The rest of the states lies in shells that aren't named, such as most elements' outer s, or in no orbital, as between the atoms. Most metals' empty p shells aren't projected on, so their neighbours' counts and shares take in part of that weight.", "The empty d shell of Ca is projected on for the shares, and not for the counts.", "The d shell of Ca is wide enough to take in part of the neighbours' states, so its weight at the Fermi level can be too high."], "values": {"filled_shells": {"Ni 3d": {"electrons_per_atom": 9.0, "centre_eV": -1.45, "lower_mark_eV": -3.4, "upper_mark_eV": -0.4}, "Cu 3d": {"electrons_per_atom": 9.8, "centre_eV": -3.01, "lower_mark_eV": -4.1, "upper_mark_eV": -1.7}}, "states_at_the_fermi_level_per_eV_per_atom": 0.51, "mean_states_per_eV_per_atom_in_ranges_from_the_fermi_level": {"−1.5 to 0 eV": 1.41, "−0.3 to 0 eV": 0.78, "0 to 0.3 eV": 0.36, "0 to 1.5 eV": 0.42}, "shares_at_the_fermi_level_percent": {"Ni 3d": 52, "Cu 3d": 12, "Ca 3d": 8, "the rest": 28}, "states_at_the_fermi_level_per_eV_per_atom_of_its_element": {"Ca 3d": 0.3, "Ni 3d": 0.92, "Cu 3d": 0.11}}, "structure": {"cell": {"a": 6.218, "c": 4.806}, "sites": [["Ca", "2a", 0, 0, 0], ["Ni", "4d", 0, 0.5, 0.25], ["Cu", "8h", 0.3044, 0.3044, 0]], "relaxed_in": "r²SCAN", "starting_structure": "a calculated one from the Alexandria database"}, "ground_state": {"method": "r²SCAN", "program": "our DFT code", "energy_above_hull_meV_per_atom": 77, "magnetic_order": "none"}, "notes_on_the_results": {"notes": ["Within 1.5 eV of the Fermi level the density of states, per eV and atom and averaged over about 0.1 eV, is highest (2.05) at −0.90 eV. Within 1.5 eV of the Fermi level it is lowest (0.30) at +0.30 eV."]}, "run_times": {"this_property": ["Our DFT code, r²SCAN single point with density of states, 2 runs (7 atoms, 9×9×9 k-mesh, 17×17×17 k-mesh for the density of states): 14 to 17 s each on 16 vCPUs (AMD EPYC).", "Of these, the runs added for the analysis of the shells (methods run: r²SCAN) used 3.7 vCPU-minutes.", "Of these, the runs added for the analysis of the Fermi level (methods run: r²SCAN) used 4.5 vCPU-minutes.", "A calculation may also rest on runs that weren't added for it."]}}